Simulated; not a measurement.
{"formula": "Mg3Pt2Sn", "space_group": "Pmc2_1", "property": "electric field gradients and quadrupole couplings", "method": {"name": "r²SCAN", "program": "dft", "known_error": "These runs use's own PAW data, which differ from the ground state's."}, "notes": ["The gradients are for atoms at rest. Vzz is the tensor's principal value of largest size. A coupling is the size of eQVzz/h, for the isotope's tabulated quadrupole moment Q (Stone, IAEA, INDC(NDS)-0833, 2021). A site's number counts its element's sites in the structure's order.", "Spin–orbit coupling is left out, which can move the gradients at and beside Pt and Sn. In our tests it moved some heavy elements' by next to nothing, and Bi's in Bi₂Se₃ by over half."], "caution": "Some of these results are doubtful; see the notes after them.", "values": {"sites": {"Mg1": {"Vzz_1e21_V_per_m2": 1.24, "asymmetry": 0.25, "isotope": "25Mg", "quadrupole_coupling_size_MHz": 5.95, "highest_NQR_line_MHz": 1.76}, "Mg2": {"Vzz_1e21_V_per_m2": -1.11, "asymmetry": 0.59, "isotope": "25Mg", "quadrupole_coupling_size_MHz": 5.33, "highest_NQR_line_MHz": 1.51}, "Mg3": {"Vzz_1e21_V_per_m2": 0.93, "asymmetry": 0.79, "isotope": "25Mg", "quadrupole_coupling_size_MHz": 4.46, "highest_NQR_line_MHz": 1.22}, "Pt1": {"Vzz_1e21_V_per_m2": 7.62, "asymmetry": 0.03, "Vzz_axis": "along c"}, "Pt2": {"Vzz_1e21_V_per_m2": -10.6, "asymmetry": 0.48, "Vzz_axis": "towards a neighbouring Sn"}, "Sn": {"Vzz_1e21_V_per_m2": 7.74, "asymmetry": 0.19}}}, "structure": {"cell": {"a": 4.115, "b": 8.379, "c": 6.408}, "sites": [["Mg", "2a", 0, 0.0699, 0], ["Mg", "2a", 0, 0.2956, 0.4], ["Mg", "2b", 0.5, 0.1963, 0.6967], ["Pt", "2a", 0, 0.3956, 0.7933], ["Pt", "2b", 0.5, 0.1122, 0.2896], ["Sn", "2b", 0.5, 0.408, 0.0899]], "relaxed_in": "r²SCAN", "starting_structure": "a calculated one from the Alexandria database"}, "ground_state": {"method": "r²SCAN", "program": "dft", "energy_above_hull_meV_per_atom": 78, "magnetic_order": "none"}, "notes_on_the_results": {"notes": ["At Pt1, a coarser mesh of k-points changes the gradient by 6%.", "At Pt2, a coarser mesh of k-points changes the gradient by 10%.", "By Löwdin's projections in the DFT code, Pt1's d orbitals hold 9.29 electrons, and dxy + dx²−y² − (dxz + dyz)/2 − dz² is +0.03, with z along the axis of Vzz; Pt2's d orbitals hold 9.47 electrons, and dxy + dx²−y² − (dxz + dyz)/2 − dz² is +0.08, with z along the axis of Vzz. These counts move charge from anions to cations, so they compare only between sites with like neighbours, and to about 0.03 electron. A positive imbalance makes Vzz more positive, but uneven p orbitals, which aren't counted, often outweigh it.", "The gradient at Pt1 and Pt2 is what is left of large parts that cancel.", "At Mg1, Mg2, Mg3 and Sn, a coarser mesh of k-points may change the gradient by up to a quarter, or by 0.04 × 10²¹ V/m² where it is small.", "We haven't compared a gradient at Pt1 and Pt2 with measurement, so the known error doesn't cover it."]}, "run_times": {"this_property": ["r²SCAN single point with electric field gradients (12 atoms, 864 k-points): 3.6 min on 4 vCPUs (Intel Xeon).", "r²SCAN single point with electric field gradients on a coarser k-mesh as a check (12 atoms, 400 k-points): 66 s on 4 vCPUs (Intel Xeon).", "r²SCAN single point (12 atoms, 400 k-points): 65 s on 4 vCPUs (AMD EPYC).", "Together these used 23 vCPU-minutes."]}}